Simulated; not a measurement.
{"formula": "C13H13BrF3NO5", "space_group": "P-1", "property": "relaxed structure and formation energy", "method": {"name": "r²SCAN+rVV10", "program": "dft", "known_error": "On molecular and organic crystals with hydrogen in our tests, none with a Hubbard U, it put 14 formation energies 0.1 eV per atom below their measured enthalpies, and made volumes 5% too small, on average. Its competing phases and elements may have used any of our builds. Put on one zero, their energies agreed within 0.13 meV per atom in nine of ten, but about one magnetic run in fifty ended in another state."}, "notes": ["The hull is built from a list of measured and predicted phases of these elements, in the same method. Most of those were relaxed by a learned potential and then loosely by DFT, which in a few left the potential's cell as it was.", "The formation energy leaves out zero-point energy, which matters with so much hydrogen, and in our tests those of compounds rich in N–H bonds lay 0.06 to 0.19 eV per atom below their measured enthalpies.", "The cohesive energy is relative to free atoms, and not to free molecules.", "An organic compound can lie far above the hull and still keep, since its bonds change only over high barriers.", "The groups are judged by their atoms' distances, and leave out bonds to metals.", "A label such as C1 counts that element's sites, in the structure's order.", "The formation energy is relative to graphite, H₂ molecules, O₂ molecules, N₂ molecules, solid Br₂ and F₂ molecules.", "Our list of phases has no other structure of this formula, so none was compared.", "In a crystal of molecules, the gap in r²SCAN+rVV10 was typically 35 to 45% narrower than by G₀W₀ in our tests."], "structure": {"cell": {"a": 7.114, "b": 8.127, "c": 13.058, "alpha": 96.53, "beta": 100.64, "gamma": 95.08}, "sites": [["C", "2i", 0.0707, 0.1913, 0.3296], ["C", "2i", 0.0729, 0.2413, 0.1512], ["C", "2i", 0.1101, 0.8453, 0.8791], ["C", "2i", 0.1133, 0.8943, 0.7029], ["C", "2i", 0.1605, 0.2075, 0.4424], ["C", "2i", 0.1634, 0.2587, 0.256], ["C", "2i", 0.2049, 0.9141, 0.8075], ["C", "2i", 0.245, 0.7634, 0.295], ["C", "2i", 0.2712, 0.3892, 0.9096], ["C", "2i", 0.2921, 0.4648, 0.8117], ["C", "2i", 0.3398, 0.7359, 0.4076], ["C", "2i", 0.3688, 0.3811, 0.6473], ["C", "2i", 0.4376, 0.2424, 0.5797], ["H", "2i", 0.1432, 0.2942, 0.0938], ["H", "2i", 0.1589, 0.5069, 0.773], ["H", "2i", 0.158, 0.2847, 0.8922], ["H", "2i", 0.1824, 0.9496, 0.6459], ["H", "2i", 0.159, 0.8359, 0.4843], ["H", "2i", 0.2331, 0.484, 0.9662], ["H", "2i", 0.3038, 0.3298, 0.2806], ["H", "2i", 0.3011, 0.5567, 0.4913], ["H", "2i", 0.3465, 0.983, 0.8331], ["H", "2i", 0.3951, 0.1232, 0.6045], ["H", "2i", 0.4052, 0.5699, 0.8271], ["H", "2i", 0.4058, 0.3457, 0.9454], ["H", "2i", 0.439, 0.2312, 0.4175], ["O", "2i", 0.066, 0.1911, 0.5121], ["O", "2i", 0.2638, 0.5776, 0.4178], ["O", "2i", 0.2972, 0.859, 0.4795], ["O", "2i", 0.3455, 0.3364, 0.7386], ["O", "2i", 0.3453, 0.5187, 0.622], ["N", "2i", 0.353, 0.2425, 0.4707], ["Br", "2i", 0.2317, 0.8702, 0.0228], ["F", "2i", 0.059, 0.7809, 0.2896], ["F", "2i", 0.2561, 0.6353, 0.2222], ["F", "2i", 0.3288, 0.9024, 0.267]], "relaxed_in": "r²SCAN+rVV10", "before_relaxation": {"source": "a measured one from the Crystallography Open Database", "space_group": "P-1", "cell": {"a": 7.157, "b": 8.423, "c": 13.308, "alpha": 98.19, "beta": 100.89, "gamma": 96.36}, "sites": [["C", "2i", 0.0611, 0.1939, 0.3185], ["C", "2i", 0.0716, 0.2457, 0.1462], ["C", "2i", 0.1119, 0.8391, 0.8882], ["C", "2i", 0.1235, 0.8903, 0.7183], ["C", "2i", 0.1463, 0.2089, 0.431], ["C", "2i", 0.1575, 0.2617, 0.2501], ["C", "2i", 0.2111, 0.9079, 0.8217], ["C", "2i", 0.2647, 0.7749, 0.3078], ["C", "2i", 0.2674, 0.3916, 0.8966], ["C", "2i", 0.2844, 0.4636, 0.8011], ["C", "2i", 0.3569, 0.7398, 0.4155], ["C", "2i", 0.3588, 0.3805, 0.6383], ["C", "2i", 0.4204, 0.2421, 0.5699], ["H", "2i", 0.1359, 0.2911, 0.1003], ["H", "2i", 0.1636, 0.4976, 0.7717], ["H", "2i", 0.1665, 0.301, 0.879], ["H", "2i", 0.1886, 0.9354, 0.6726], ["H", "2i", 0.205, 0.8389, 0.494], ["H", "2i", 0.2381, 0.4719, 0.9479], ["H", "2i", 0.2807, 0.3184, 0.2743], ["H", "2i", 0.2978, 0.5632, 0.4756], ["H", "2i", 0.3342, 0.9648, 0.8461], ["H", "2i", 0.374, 0.1387, 0.5887], ["H", "2i", 0.3835, 0.5572, 0.8181], ["H", "2i", 0.3867, 0.3559, 0.9238], ["H", "2i", 0.412, 0.233, 0.4203], ["O", "2i", 0.0476, 0.1925, 0.4963], ["O", "2i", 0.2724, 0.5837, 0.4165], ["O", "2i", 0.3192, 0.8546, 0.4918], ["O", "2i", 0.334, 0.3379, 0.7273], ["O", "2i", 0.34, 0.5127, 0.6152], ["N", "2i", 0.3388, 0.2424, 0.4621], ["Br", "2i", 0.2295, 0.8606, 0.0306], ["F", "2i", 0.0823, 0.7962, 0.3042], ["F", "2i", 0.2664, 0.6548, 0.2307], ["F", "2i", 0.3553, 0.9103, 0.2859]]}}, "values": {"formation_energy_eV_per_atom": -0.53, "energy_above_hull_meV_per_atom": 253, "cohesive_energy_eV_per_atom": 4.8, "band_gap_eV": 3.83, "gap_is_direct": false, "least_direct_gap_eV": 3.87, "density_g_per_cm3": 1.81, "volume_Å3_per_atom": 10.17, "magnetic_order": "none", "covalent_groups_of_non_metals_per_formula_unit": {"C13H13BrF3NO5": 1}, "dimensions_of_bonding": 0, "is_polar": false, "nearest_neighbours_Å": {"H–O": 0.98, "H–N": 1.01, "C–H": 1.08, "C–O": 1.22, "C–F": 1.33, "C–C": 1.39, "C–Br": 1.9}, "neighbours": {"C1": "3 C (1 at 1.39, 1 at 1.40 and 1 at 1.48 Å)", "C2, C4, C6 and C7": "1 H at 1.08 Å and 2 C at 1.39 to 1.40 Å (C–C–C 118 to 121°)", "C3": "2 C at 1.39 Å (122° apart) and 1 Br at 1.90 Å", "C5": "1 O at 1.24 Å, 1 N at 1.35 Å and 1 C at 1.48 Å", "C8": "3 F (1 at 1.33 and 2 at 1.35 Å) and 1 C at 1.55 Å", "C9": "3 H at 1.09 Å and 1 C at 1.51 Å", "C10": "2 H at 1.09 Å (108° apart), 1 O at 1.46 Å and 1 C at 1.51 Å (O–C–C 108°)", "C11": "2 O at 1.38 Å (113° apart) and 2 C at 1.55 Å", "C12": "2 O at 1.22 and 1.32 Å (124° apart) and 1 C at 1.52 Å", "C13": "1 H at 1.09 Å, 1 N at 1.44 Å and 2 C at 1.52 and 1.55 Å", "H1, H2, H3, H4, H6, H7, H9, H10, H11 and H12": "1 C at 1.08 to 1.09 Å", "H5 and H8": "1 O at 0.98 to 1.00 Å, facing 1 O at 1.61 to 1.75 Å (O–H···O 175 to 176°)", "H13": "1 N at 1.01 Å, facing 1 O at 2.59 Å (N–H···O 123°)", "O1 and O5": "1 C at 1.22 to 1.24 Å", "O2 and O3": "1 H at 0.98 to 1.00 Å and 1 C at 1.38 Å", "O4": "2 C at 1.32 and 1.46 Å (116° apart)", "N": "1 H at 1.01 Å and 2 C at 1.35 and 1.44 Å (C–N–C 117°)", "Br": "1 C at 1.90 Å", "F1, F2 and F3": "1 C at 1.33 to 1.35 Å"}, "lowest_mixture_of_other_formulas": [{"formula": "(H3O)F", "space_group": "Pnma", "share_of_atoms": 0.417, "formation_energy_eV_per_atom": -1.363, "structure_is_from": "the Materials Project"}, {"formula": "C", "share_of_atoms": 0.333}, {"formula": "NH4Br", "space_group": "P-43m", "share_of_atoms": 0.167, "formation_energy_eV_per_atom": -0.6, "structure_is_from": "the Materials Project"}, {"formula": "CO2", "space_group": "Pa-3", "share_of_atoms": 0.083, "formation_energy_eV_per_atom": -1.384, "structure_is_from": "the Materials Project"}], "energy_above_that_mixture_meV_per_atom": 253}, "measured": ["Measured at 150 K: a = 7.157 Å, b = 8.423 Å, c = 13.308 Å, α = 98.19°, β = 100.89° and γ = 96.36° (Journal of Organic Chemistry, 2012; COD 4026915). The relaxed volume is 5.1% smaller. In the measured cell, the relaxed fractional coordinates put every atom but H within 0.28 Å of its measured place, and every H within 0.39 Å. A measured place of H is often rough, above all where it was found with X-rays, which hardly see H and put it too near the atom that it is bonded to."], "notes_on_the_results": {"notes": ["DFT reaches this structure both by itself and after a learned potential has taken the relaxation's first steps. No distortion of lower symmetry was looked for, except any that an order of spins or orbitals brings, so the crystal may be unstable against one.", "Its volume ends 5% smaller than in the measured structure from which it began. The calculation leaves out thermal and zero-point expansion.", "The strongest bonds, judged by their lengths, form separate C₁₃H₁₃O₅NBrF₃ groups, and the shortest contact between those is H–O at 1.61 Å. Between atoms other than H it is O–O at 2.60 Å.", "No moments survive from a start with parallel spins.", "The band gap is indirect, from the zone-boundary point k = (0, 0.5, 0) to the zone-boundary point k = (0.5, −0.5, 0). The least direct gap lies at the zone-boundary point k = (0.5, −0.5, 0). Here k is in the reciprocal axes of the conventional cell."]}, "run_times": {"relaxation_and_ground_state": ["The learned potential PET-MAD, first guess at the structure, which DFT may not use (72 atoms): 34 s on 4 vCPUs (AMD EPYC).", "r²SCAN+rVV10 single point, 2 runs (72 atoms, 18 k-points, spin-polarised): 35 to 38 s each on 16 vCPUs (Intel Xeon).", "r²SCAN+rVV10 relaxation, 3 runs (72 atoms): from 64 s (72 k-points, 2 steps) to 68 s (18 k-points, 16 steps) on 16 vCPUs (Intel Xeon), summing to 3.3 min.", "r²SCAN+rVV10 single point with band energies, 3 runs (72 atoms, 18 k-points): from 23 s (bands at 31 k-points) to 32 s (bands at 30 k-points) on 16 vCPUs (Intel Xeon), summing to 87 s.", "Together these used 98 vCPU-minutes."]}}